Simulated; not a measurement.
{"formula": "Li2YScAg2In2", "space_group": "P-4m2", "property": "relaxed structure and formation energy", "method": {"name": "r²SCAN", "program": "dft", "known_error": "On alloys and other crystals with few anions or none in our tests, it missed measured formation enthalpies by 0.05 eV per atom and volumes by 1.5% on average. Its competing phases and elements may have used any of our builds. Put on one zero, their energies agreed within 0.13 meV per atom in nine of ten, but about one magnetic run in fifty ended in another state."}, "notes": ["A learned potential took the relaxation's first steps, and DFT finished it. No distortion of lower symmetry was looked for, except any that an order of spins or orbitals brings, so the crystal may be unstable against one.", "The hull is built from a list of measured and predicted phases of these elements, in the same method. Most of those were relaxed by a learned potential and then loosely by DFT, which in a few left the potential's cell as it was.", "In our tests the cohesive energies of 22 transition metals missed by 0.4 eV per atom on average, and a compound carries its elements' errors in proportion.", "A label such as In1 counts that element's sites, in the structure's order.", "Our list of phases has no other structure of this formula, so none was compared."], "caution": "Some of these results are doubtful; see the notes after them.", "values": {"formation_energy_eV_per_atom": -0.427, "energy_above_hull_meV_per_atom": 6, "cohesive_energy_eV_per_atom": 3.16, "band_gap_eV": 0.0, "states_at_fermi_level_per_eV_per_atom": 0.17, "unenhanced_sommerfeld_coefficient_mJ_per_K2_per_mol_of_atoms": 0.41, "density_g_per_cm3": 6.37, "volume_Å3_per_atom": 19.32, "magnetic_order": "none", "dimensions_of_bonding": 3, "is_polar": false, "nearest_neighbours_Å": {"Ag–In": 2.88, "Li–In": 2.88, "Li–Sc": 2.88, "Sc–Ag": 2.88, "Y–Ag": 2.97}, "neighbours": {"Li": "2 Sc at 2.88 Å, 4 In (2 at 2.88 and 2 at 2.98 Å), 2 Y at 2.98 Å and 5 Ag (1 at 3.22 and 4 at 3.38 Å)", "Y": "4 Ag at 2.97 Å, 4 Li at 2.98 Å and 6 In (4 at 3.38 and 2 at 3.39 Å)", "Sc": "4 Li at 2.88 Å, 4 Ag at 2.88 Å and 6 In (4 at 3.38 and 2 at 3.39 Å)", "Ag": "2 Sc at 2.88 Å, 4 In (2 at 2.88 and 2 at 2.97 Å), 2 Y at 2.97 Å and 5 Li (1 at 3.22 and 4 at 3.38 Å)", "In1": "4 Ag at 2.97 Å, 4 Li at 2.98 Å, 4 Y at 3.38 Å and 2 Sc at 3.39 Å", "In2": "4 Li at 2.88 Å, 4 Ag at 2.88 Å, 4 Sc at 3.38 Å and 2 Y at 3.39 Å"}, "lowest_mixture_of_other_formulas": [{"formula": "LiScAgIn", "space_group": "F-43m", "share_of_atoms": 0.5, "formation_energy_eV_per_atom": -0.406, "structure_is_from": "OQMD"}, {"formula": "LiYAgIn", "space_group": "F-43m", "share_of_atoms": 0.5, "formation_energy_eV_per_atom": -0.46, "structure_is_from": "OQMD"}], "energy_above_that_mixture_meV_per_atom": 6}, "structure": {"cell": {"a": 4.778, "c": 6.771}, "sites": [["Li", "2g", 0, 0.5, 0.2631], ["Y", "1a", 0, 0, 0], ["Sc", "1c", 0.5, 0.5, 0.5], ["Ag", "2g", 0, 0.5, 0.7382], ["In", "1b", 0.5, 0.5, 0], ["In", "1d", 0, 0, 0.5]], "relaxed_in": "r²SCAN", "before_relaxation": {"source": "a calculated one from the Open Quantum Materials Database", "space_group": "P-4m2", "cell": {"a": 4.802, "c": 6.809}, "sites": [["Li", "2g", 0, 0.5, 0.2617], ["Y", "1a", 0, 0, 0], ["Sc", "1c", 0.5, 0.5, 0.5], ["Ag", "2g", 0, 0.5, 0.738], ["In", "1b", 0.5, 0.5, 0], ["In", "1d", 0, 0, 0.5]]}}, "notes_on_the_results": {"notes": ["The states at the Fermi level are averaged over about 0.1 eV. Its bands overlap so little that this average may be what gives it most of them, so they and the Sommerfeld coefficient are only rough.", "The formation energy is relative to bcc Li, hcp Y (ferromagnetic in r²SCAN, unlike the real metal; the moments lower that metal by about 40 meV per Y atom), hcp Sc (ferromagnetic in r²SCAN, unlike the real metal; the moments lower that metal by about 40 meV per Sc atom), fcc Ag and tetragonal In.", "No lower state came from starting with parallel or opposed spins.", "It has no gap, as the valence and conduction bands overlap, by at least 0.19 eV.", "Its bands, in r²SCAN, touch or overlap only slightly, and that functional can close a real gap."]}, "run_times": {"relaxation_and_ground_state": ["The learned potential PET-MAD, first guess at the structure, which DFT may not use (8 atoms): 8 s on 4 vCPUs (Intel Xeon).", "r²SCAN single point, 10 runs: from 5 s (8 atoms, 216 k-points, light settings) to 19 s (16 atoms, 128 k-points, spin-polarised, light settings) on 4 vCPUs (AMD EPYC), summing to 1.8 min.", "r²SCAN single point (16 atoms, 108 k-points, spin-polarised, light settings): 19 s on 16 vCPUs (Intel Xeon).", "r²SCAN relaxation (8 atoms, 256 k-points, 5 steps): 12 s on 4 vCPUs (AMD EPYC).", "r²SCAN single point with band energies, 3 runs (8 atoms, 256 k-points): from 6 s (bands at 10 k-points) to 11 s (bands at 157 k-points) on 4 vCPUs (AMD EPYC), summing to 25 s.", "r²SCAN single point with band energies (8 atoms, 256 k-points, bands at 443 k-points): 15 s on 16 vCPUs (Intel Xeon).", "Together these used 19 vCPU-minutes."]}}